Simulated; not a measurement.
{"formula": "V3Ga", "space_group": "Pm-3n", "property": "relaxed structure and ground state", "method": {"name": "RPBE", "program": "dft", "in_general": "The crystal is relaxed with density functional theory in a plane-wave PAW code, using RPBE, a GGA functional, with spin. DFT starts from a learned potential's guess (PET-MAD or PET-OMat) where that lies near the starting structure, and from the starting structure too where the guess goes far. A few collinear magnetic orders are tried wherever a moment survives, and the relaxation keeps the starting symmetry unless such an order lowers it. All this is at 0 K, for perfectly ordered crystals, without zero-point energy, spin–orbit coupling, a Hubbard U or long-range dispersion forces."}, "caution": "Some of these results are doubtful; see the notes after them.", "values": {"volume_Å3_per_atom": 14.04, "density_g_per_cm3": 6.58, "formation_energy_eV_per_atom": -0.165, "band_gap_eV": 0.0, "magnetic_order": "ferromagnetic", "net_spin_moment_μB_per_formula_unit": 1.08, "largest_atomic_spin_moment_μB": 0.26}, "structure": {"cell": {"a": 4.825}, "sites": [["V", "6c", 0.25, 0, 0.5], ["Ga", "2a", 0, 0, 0]], "relaxed_in": "RPBE", "starting_structure": "a calculated one from the Materials Project", "before_relaxation": {"space_group": "Pm-3n", "cell": {"a": 4.764}, "sites": [["V", "6c", 0.25, 0, 0.5], ["Ga", "2a", 0, 0, 0]]}}, "notes_on_the_results": {"notes": ["Relaxed V₃Ga: space group Pm-3n, 8 atoms in the primitive cell, 14.04 Å³ per atom, 6.58 g/cm³", "Neighbours: V has 10 V (2 at 2.41 and 8 at 2.95 Å) and 4 Ga at 2.70 Å. Ga has 12 V at 2.70 Å [icosahedron].", "Formation energy: −0.165 eV per atom, from bcc V (space group Im-3m) and α-Ga (space group Cmce).", "Magnetism: undecided, since the lowest states are too close to rank with confidence. One has no moments, and the results here are for another, which is ferromagnetic, with a net moment of 1.08 μB per formula unit (μ₀M = 0.225 T). The moments within atomic spheres, whose radii are about 0.4 of each atom's shortest bond and so grow with it, are V 0.26 μB. DFT often gives a metal weak moments that the real one lacks, so these may not be real.", "This is the lowest state found from ten collinear starts. On the structure relaxed from parallel spins, rougher runs with fewer k-points give the states these energies in meV per V: parallel, 0; no moments, +2.1. With the full k-points, and relaxed only where that promised a gain, the best other state lies 3.0 meV per V higher.", "Band gap (RPBE): none, so it is a metal. The density of states at the Fermi level, averaged over about 0.1 eV, is 1.70 per eV per atom. Its spin polarisation is 5%, in favour of the minority spin."]}, "run_times": {"this_calculation": ["RPBE single point, 13 runs: from 3 s (8 atoms, 250 k-points, light settings) to 38 s (16 atoms, 250 k-points, spin-polarised, light settings) on 4 vCPUs (AMD EPYC), summing to 2.2 min.", "RPBE single point (16 atoms, 250 k-points, spin-polarised, light settings): 6 s on 16 vCPUs (AMD EPYC).", "RPBE relaxation (8 atoms, 500 k-points, spin-polarised, 5 steps): 8 s on 4 vCPUs (AMD EPYC).", "RPBE single point with band energies (8 atoms, 864 k-points, bands at 85 k-points, spin-polarised): 11 s on 4 vCPUs (AMD EPYC).", "Together these used 12 vCPU-minutes."]}}